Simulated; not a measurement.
{"formula": "La5PtAu2", "space_group": "Pbam", "property": "Mössbauer parameters", "of": {"nucleus": "197Au"}, "method": {"name": "r²SCAN", "program": "dft", "known_error": "Those of linear gold(I) were 11 to 38% too small, and those of square-planar gold(III) up to 1.9 mm/s off, most of all where the measured one is near zero."}, "notes": ["Spin–orbit coupling is left out, which can move the gradients at and beside Pt and Au. In our tests it moved some heavy elements' by next to nothing, and Bi's in Bi₂Se₃ by over half.", "The line was fitted to shifts from −1.47 to +2.45 mm/s, so one outside that range may be further off."], "values": {"sites": {"Au": {"isomer_shift_mm_per_s": null, "quadrupole_splitting_mm_per_s": 1.4, "Vzz_1e21_V_per_m2": 12.6, "asymmetry": 0.52, "Vzz_axis": "at 13° to its shortest bond (to La)"}}}, "structure": {"cell": {"a": 8.422, "b": 12.016, "c": 4.71}, "sites": [["La", "2a", 0, 0, 0], ["La", "4g", 0.1521, 0.2902, 0], ["La", "4h", 0.1846, 0.581, 0.5], ["Pt", "2c", 0, 0.5, 0], ["Au", "4h", 0.0723, 0.8307, 0.5]], "relaxed_in": "r²SCAN", "starting_structure": "a calculated one from the Alexandria database"}, "ground_state": {"method": "r²SCAN", "program": "dft", "energy_above_hull_meV_per_atom": 43, "magnetic_order": "none"}, "notes_on_the_results": {"notes": ["The parameters are for atoms at rest. Velocities are for the γ ray of 77.3 keV. The splitting has the sign of eQVzz, for the ground level's tabulated quadrupole moment Q of +547 mb (Stone, IAEA, INDC(NDS)-0833, 2021).", "At Au the isomer shift comes out as +6.80 mm/s.", "By Löwdin's projections in the DFT code, Au's d orbitals hold 9.56 electrons, and dxy + dx²−y² − (dxz + dyz)/2 − dz² is 0.00, with z along the axis of Vzz. These counts move charge from anions to cations, so they compare only between sites with like neighbours, and to about 0.03 electron. A positive imbalance makes Vzz more positive, but uneven p orbitals, which aren't counted, often outweigh it.", "The isomer shift is against a source in Pt, from the density at the nucleus by a straight line that is fitted to the measured shifts of 12 sites. It misses those by nearly a fifth of their range, so the shift isn't given as a value.", "The remaining notes are on the crystal's structure and ground state.", "Started from a learned potential's guess instead, DFT relaxes the crystal into another form, with space group Pbam and 30.41 Å³ per atom, which is 5 meV per atom lower, and which the energy above the hull doesn't count."]}, "run_times": {"this_property": ["r²SCAN single point with electric field gradients (16 atoms, 396 k-points): 2.0 min on 4 vCPUs (Intel Xeon).", "r²SCAN single point with electric field gradients on a coarser k-mesh as a check (16 atoms, 180 k-points): 86 s on 4 vCPUs (Intel Xeon).", "r²SCAN single point (16 atoms, 180 k-points): 18 s on 16 vCPUs (AMD EPYC).", "Together these used 19 vCPU-minutes."]}}